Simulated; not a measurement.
{"formula": "VSe2O6", "space_group": "P4cc", "property": "electric field gradients and quadrupole couplings", "method": {"name": "r²SCAN+U (U = 1 eV on V)", "program": "dft", "known_error": "In our tests on 74 crystals, none a known magnet or with a U, 83 quadrupole couplings lay typically 10% from the measured ones, but small ones can be far off, and in four salts with nearly degenerate d orbitals Fe's Mössbauer splittings were mostly 1.6 to 3 times too large."}, "notes": ["The gradients are for atoms at rest. Vzz is the tensor's principal value of largest size. A coupling is the size of eQVzz/h, for the isotope's tabulated quadrupole moment Q (Stone, IAEA, INDC(NDS)-0833, 2021). A site's number counts its element's sites in the structure's order.", "The gradients are those of the magnetic state, whose order, uneven filling of the orbitals or slight distortion can give a site a gradient or an asymmetry that the structure's symmetry forbids. Where it makes a site's atoms differ, the largest is given. An NQR line leaves out the hyperfine field of that order, which would split it.", "The remaining notes are on the crystal's structure and ground state.", "A real form can lie above another if it is made at high pressure or temperature. DFT can also misrank two forms, as r²SCAN puts rutile above anatase, and hcp Co above bcc.", "r²SCAN+U can choose the wrong magnetic order, or give one to a crystal that really has none.", "A U can give moments to a compound with one d electron that really has none, as it does the metal SrVO₃, and VO₂, whose ions really pair."], "caution": "Some of these results are doubtful; see the notes after them.", "values": {"sites": {"V1": {"Vzz_1e21_V_per_m2": 6.17, "asymmetry": 0.0, "Vzz_axis": "along c (towards a neighbouring O)", "isotope": "51V", "quadrupole_coupling_size_MHz": 7.76, "highest_NQR_line_MHz": 1.66}, "V2": {"Vzz_1e21_V_per_m2": 6.2, "asymmetry": 0.0, "Vzz_axis": "along c (towards a neighbouring O)", "isotope": "51V", "quadrupole_coupling_size_MHz": 7.79, "highest_NQR_line_MHz": 1.67}, "V3": {"Vzz_1e21_V_per_m2": 4.8, "asymmetry": 0.32, "Vzz_axis": "along c (towards a neighbouring O)", "isotope": "51V", "quadrupole_coupling_size_MHz": 6.04, "highest_NQR_line_MHz": 1.28}, "Se1": {"Vzz_1e21_V_per_m2": -36.3, "asymmetry": 0.41}, "Se2": {"Vzz_1e21_V_per_m2": -36.3, "asymmetry": 0.27}, "O1": {"Vzz_1e21_V_per_m2": 0.03, "asymmetry": 0.0, "isotope": "17O", "quadrupole_coupling_size_MHz": 0.019, "highest_NQR_line_MHz": 0.006}, "O2": {"Vzz_1e21_V_per_m2": 0.044, "asymmetry": 0.0, "isotope": "17O", "quadrupole_coupling_size_MHz": 0.027, "highest_NQR_line_MHz": 0.008}, "O3": {"Vzz_1e21_V_per_m2": -1.13, "asymmetry": 0.62, "isotope": "17O", "quadrupole_coupling_size_MHz": 0.7, "highest_NQR_line_MHz": 0.197}, "O4": {"Vzz_1e21_V_per_m2": 14.1, "asymmetry": 0.17, "isotope": "17O", "quadrupole_coupling_size_MHz": 8.7, "highest_NQR_line_MHz": 2.6}, "O5": {"Vzz_1e21_V_per_m2": 14.0, "asymmetry": 0.25, "isotope": "17O", "quadrupole_coupling_size_MHz": 8.69, "highest_NQR_line_MHz": 2.58}, "O6": {"Vzz_1e21_V_per_m2": 14.6, "asymmetry": 0.05, "isotope": "17O", "quadrupole_coupling_size_MHz": 9.02, "highest_NQR_line_MHz": 2.71}, "O7": {"Vzz_1e21_V_per_m2": 15.0, "asymmetry": 0.86, "isotope": "17O", "quadrupole_coupling_size_MHz": 9.31, "highest_NQR_line_MHz": 2.52}, "O8": {"Vzz_1e21_V_per_m2": 13.5, "asymmetry": 0.14, "isotope": "17O", "quadrupole_coupling_size_MHz": 8.33, "highest_NQR_line_MHz": 2.49}}}, "structure": {"cell": {"a": 11.269, "c": 7.845}, "sites": [["V", "2a", 0, 0, 0], ["V", "2b", 0.5, 0.5, 0.2477], ["V", "4c", 0, 0.5, 0.074], ["Se", "8d", 0.1021, 0.2406, 0.1716], ["Se", "8d", 0.2825, 0.3679, 0.5679], ["O", "2a", 0, 0, 0.2921], ["O", "2b", 0.5, 0.5, 0.4562], ["O", "4c", 0, 0.5, 0.2789], ["O", "8d", 0.0926, 0.3512, 0.0296], ["O", "8d", 0.1216, 0.1228, 0.5423], ["O", "8d", 0.1446, 0.4049, 0.5211], ["O", "8d", 0.2546, 0.2548, 0.7335], ["O", "8d", 0.3277, 0.4748, 0.7057]], "relaxed_in": "r²SCAN+U (U = 1 eV on V)", "starting_structure": "a calculated one from the Materials Project"}, "ground_state": {"method": "r²SCAN+U", "program": "dft", "energy_above_hull_meV_per_atom": 15, "magnetic_order": "ferrimagnetic", "kind_of_order_is_decided_in_this_method": false}, "notes_on_the_results": {"notes": ["By Löwdin's projections, V1's d orbitals hold 3.21 electrons, and dxy + dx²−y² − (dxz + dyz)/2 − dz² is +0.37, with z along the axis of Vzz; V2's d orbitals hold 3.21 electrons, and dxy + dx²−y² − (dxz + dyz)/2 − dz² is +0.38, with z along the axis of Vzz; V3's d orbitals hold 3.19 electrons, and dxy + dx²−y² − (dxz + dyz)/2 − dz² is +0.35, with z along the axis of Vzz. These counts move charge from anions to cations, so they compare only between sites with like neighbours, and to about 0.03 electron. A positive imbalance makes Vzz more positive, but uneven p orbitals, which aren't counted, often outweigh it.", "Where the asymmetry is near 1, Vzz's sign and axis say little.", "The remaining notes are on the crystal's structure and ground state.", "The crystal lies 15 meV per atom above another structure of this formula, one built by analogy with a form of MnSe₂O₆, in space group P2_1/c.", "The magnetic order is undecided, since the lowest states are too close to rank with confidence.", "The gap depends on the order: in r²SCAN+U and on the same k-points, another state, with opposed spins and no net moment, has a gap that is 0.20 eV wider.", "The electrons with a U may settle in several states, and this is the lowest that a search found in this cell."]}, "run_times": {"this_property": ["r²SCAN+U single point with electric field gradients (72 atoms, 54 k-points, spin-polarised): 4.7 min on 16 vCPUs (AMD EPYC).", "r²SCAN+U single point (72 atoms, 54 k-points, spin-polarised): 6.3 min on 16 vCPUs (AMD EPYC).", "Together these used 2.9 vCPU-hours."]}}